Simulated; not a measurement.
{"title": "Electromigration barriers: the Al vacancy on Al3Zr(112)", "crystal": {"formula": "Al3Zr", "structure": "D023", "space group": "I4/mmm (139)", "r²SCAN conventional cell's edges in Å, and its angles": [4.002, 4.002, 17.224, 90.0, 90.0, 90.0]}, "face": "An ideal cut, bare and relaxed, with no search for a reconstruction or segregation. It has Al outermost. Of this plane's 4 ideal cuts it's the lowest in r²SCAN, at the exact composition. Of the 5 densest lattice planes that were compared, this has the lowest r²SCAN surface energy, as the mean of a cut's two sides. Those cuts are all between whole layers. A face with only part of its top layer wasn't among them, and can be lower.", "method": "Plane-wave PAW DFT, in a periodic slab of 60 atoms, 9.2 Å thick, with its lowest layers held, about 15 Å of vacuum and a dipole correction, at the perfect crystal's lattice at 0 K, with no spin–orbit coupling or zero-point energy. The learned potential PET-MAD proposed the starting structures, and gives none of the values. Structures and vibrations are r²SCAN's, without spin, with 0.25 eV of Gaussian smearing and k-points about 0.20 Å⁻¹ apart. Energies are single points on an interpolated mesh that is twice as fine, extrapolated from 0.15 eV of smearing to none, each with a search for lower electronic and magnetic states at 0.29 Å⁻¹. PBEsol and RPBE take those structures, scaled to their own volumes of the crystal. The smooth cutoff's middle is 360 eV in r²SCAN and 360 eV in the others. The vibrations of the saddle of hop 5 were run separately, in 2 minutes on an H100, and aren't among its listed runs.", "lab_check": "This method missed its lab check. The main method differed from 11 measured barriers of a metal's own adatom, on faces of Al, Cu, Ir, Rh and W, by 22% on average (9 too high), and gave no value for 1 more. Our limit for passing is 20%. Vacancies, formation energies and compounds' faces are unchecked.", "our_tests": "In r²SCAN, on pure metals, larger slabs moved 47 defects' easiest barriers on average by 5% of their mean size (0.29 eV at most, and 8 by over 10%), their formation energies by 10% (0.22 eV, and 22), and 39 activation energies by 4% (0.28 eV, and 7). Denser k-points moved barriers and activation energies by under 1% on average, and δD's prefactor by up to twofold. Compounds' faces weren't tested so. A search can miss a lower form or route. ", "about": "As this defect travels it carries 1 Al atom the other way. A migration barrier is the highest saddle of the lowest route found on which the defect advances without end, over the lowest form that has the same atoms, which needn't lie on that route. How much it carries depends on its number too, so the activation energy adds its formation energy, with atoms taken from or given to the bulk. That is an effective energy at 300 °C, with the chemical potentials that the bulk's single defects set at the exact composition. δD is its number per area in equilibrium, with its vibrations' entropy, times its diffusion coefficient and an atom's volume, on a terrace with no steps or thermal expansion. Neither δD nor the activation energy is given where it forms for under 0.15 eV in this slab, since a face with so cheap a defect wouldn't stay as it was cut. Rates are from classical harmonic transition-state theory, with the forms in equilibrium with each other, and are poor for barriers under about 0.15 eV. All methods use r²SCAN's vibrations of all the free atoms, in which any mode under 0.9 THz counts as that, but for a saddle's unstable one. Diffusion is that of a walk on the listed hops. A hop with no prefactor of its own takes that of r²SCAN's limiting one, and a form with no vibrations of its own takes the entropy of r²SCAN's lowest. The walk's count of parallel paths can be threefold off. The temperatures stand for a working chip, an accelerated test and the hottest step in making its wiring, at zero pressure. The current's force isn't calculated here. Lengths are in Å, volumes in Å³, charges in e and moments in μB. Bader charges are rough, and are left out where the program found their basins unstable.", "search": {"about": "The potential tried hops of near atoms of either element into an empty site, and of two in a chain where one alone fell back. The defect had to stay within about 5 Å across, with at most three further misplaced atoms or empty sites, and no deeper than 1.6 Å. It sought no saddle over 7 eV. r²SCAN screened the likely hops by single points, and refined the lowest routes by climbing-image elastic bands.", "on the potential": {"forms": 27, "elastic bands": 238}, "in r²SCAN": {"single points": 20, "relaxations": 6, "elastic bands": 7}}, "supercell": [[5.6591, -9.0651, 0.0], [5.6591, 9.0651, 0.0], [0.0, 0.0, 24.0]], "top layers of the clean face, in r²SCAN": {"Al": {"mean Bader charge": -0.24}, "Zr": {"mean Bader charge": 0.92}}, "forms, with energies over each method's lowest": [{"form": 1, "energy, eV": {"r²SCAN": 0.0, "PBEsol": 0.0, "RPBE": 0.0}, "in r²SCAN": {"parts": [{"part": "Al vacancy", "site's depth under the top": 0.0, "neighbours": {"Al": "1 at 2.57, 1 at 2.69, 1 at 2.82, 1 at 2.88, 1 at 3.03", "Zr": "1 at 2.77, 1 at 2.93"}, "neighbours in the perfect cell": {"Al": "1 at 2.67, 1 at 2.79, 2 at 2.81, 1 at 2.85", "Zr": "1 at 2.86, 1 at 2.92"}, "neighbours' mean Bader charges": {"Al": -0.29, "Zr": 0.9}}], "structure": {"elements, in order": "Al18Zr6Al27Zr8", "positions": [[4.2444, 3.0913, 6.5], [7.0739, -5.9738, 6.5], [5.6591, -8.4691, 7.1694], [9.9035, -1.8829, 7.8441], [7.0739, -1.8829, 7.8441], [5.6591, -4.3618, 8.5188], [1.4148, 2.208, 9.1882], [4.2444, 2.208, 9.1882], [8.4887, -0.2872, 9.8576], [4.2444, -5.9738, 6.5], [7.0739, 3.0913, 6.5], [5.6591, 0.596, 7.1694], [4.2444, -1.8829, 7.8441], [1.4148, -1.8829, 7.8441], [5.6591, 4.7033, 8.5188], [7.0739, 2.208, 9.1882], [9.9035, 2.208, 9.1882], [2.8296, -0.2872, 9.8576], [2.8296, 0.7068, 7.2058], [8.4887, -4.4726, 8.4824], [5.6591, -0.1764, 9.894], [8.4887, 0.7068, 7.2058], [2.8296, -4.4726, 8.4824], [5.6591, 8.8887, 9.894], [7.0843, -2.7673, 10.5344], [4.238, 6.3108, 10.4973], [2.8297, 3.8362, 11.2213], [4.2577, 1.2883, 11.9422], [1.4237, 1.3046, 11.9373], [5.6635, -1.1651, 12.5623], [4.2459, 5.4731, 13.0992], [7.094, -3.6617, 13.2111], [5.6476, -6.1485, 14.157], [1.4046, 0.4864, 14.7933], [4.254, 0.3774, 14.8047], [8.5296, -2.0544, 15.2911], [4.3042, 4.665, 15.5929], [7.0848, 6.3104, 10.5042], [4.2344, -2.7616, 10.5067], [8.4872, 3.8326, 11.219], [9.914, 1.3042, 11.947], [7.0655, 1.2851, 11.9341], [5.6665, 7.9474, 12.5376], [4.2509, -3.619, 13.1152], [7.067, 5.4656, 13.1274], [5.6463, 2.7181, 14.1262], [7.0468, 0.3545, 14.7754], [9.9011, 0.4378, 14.7673], [2.8367, -1.9884, 15.3919], [7.0305, 4.6206, 15.6417], [4.0564, -4.45, 15.6618], [5.6613, -5.3949, 11.1751], [8.4986, -1.0576, 12.5526], [2.8391, 2.8013, 13.8505], [5.6649, -2.1159, 15.1828], [5.6578, 3.6657, 11.176], [2.8298, -1.0457, 12.5726], [8.4544, 2.7812, 13.8627], [5.6761, 7.1035, 15.1783]]}}}, {"form": 2, "energy, eV": {"r²SCAN": 0.16, "PBEsol": 0.26, "RPBE": 0.21}, "in r²SCAN": {"parts": [{"part": "Al vacancy", "site's depth under the top": 0.3}]}}, {"form": 3, "energy, eV": {"r²SCAN": 0.24, "PBEsol": 0.32, "RPBE": 0.25}, "in r²SCAN": {"parts": [{"part": "Al vacancy", "site's depth under the top": 0.0}], "other atoms far off any site, with that distance": [["Al", 1.52], ["Al", 1.04]]}}, {"form": 4, "energy, eV": {"r²SCAN": 0.28, "PBEsol": 0.37, "RPBE": 0.3}, "in r²SCAN": {"parts": [{"part": "Al vacancy", "site's depth under the top": 0.9}]}}, {"form": 5, "energy, eV": {"r²SCAN": 0.78, "PBEsol": 0.81, "RPBE": 0.72}, "in r²SCAN": {"parts": [{"part": "Al vacancy", "site's depth under the top": 1.5}]}}], "hops, with energies likewise": [{"hop": 1, "from form": 1, "to form": 3, "moves": ["Al goes 1.76 Å, from Al's site to off the sites", "Al goes 1.12 Å, from Al's site to off the sites"], "saddle, eV": {"r²SCAN": 0.32, "PBEsol": 0.32, "RPBE": 0.28}}, {"hop": 2, "from form": 3, "to form": 1, "moves": ["Al goes 2.86 Å, from Al's site to Al's site", "Al goes 2.82 Å, from Al's site to Al's site", "Al goes 1.61 Å, from off the sites to Al's site", "Al goes 1.0 Å, from off the sites to Al's site"], "saddle, eV": {"r²SCAN": 0.57, "PBEsol": 0.72, "RPBE": 0.59}, "r²SCAN Vineyard prefactor from form 1, THz": 5.7}, {"hop": 3, "from form": 1, "to form": 1, "moves": ["Al goes 3.21 Å, from Al's site to Al's site"], "saddle, eV": {"r²SCAN": 0.89, "PBEsol": 0.87, "RPBE": 0.81}}, {"hop": 4, "from form": 1, "to form": 5, "moves": ["Al goes 2.69 Å, from Al's site to Al's site"], "saddle, eV": {"r²SCAN": 0.97, "PBEsol": 0.94, "RPBE": 0.87}}, {"hop": 5, "from form": 4, "to form": 1, "moves": ["Al goes 2.81 Å, from Al's site to Al's site", "Al goes 2.62 Å, from Al's site to Al's site"], "saddle, eV": {"r²SCAN": 1.26, "PBEsol": 1.48, "RPBE": 1.3}, "r²SCAN Vineyard prefactor from form 1, THz": 9.9}, {"hop": 6, "from form": 1, "to form": 4, "moves": ["Al goes 3.17 Å, from Al's site to Al's site", "Al goes 2.94 Å, from Al's site to Al's site"], "saddle, eV": {"r²SCAN": 1.37, "PBEsol": 1.53, "RPBE": 1.34}, "r²SCAN Vineyard prefactor from form 1, THz": 6.0}], "directions": {"along [-110]": {"the hops in one period of r²SCAN's route, each in some orientation and sense": [2, 1], "limiting hop": {"r²SCAN": 2, "PBEsol": 2, "RPBE": 2}, "migration barrier, eV": {"r²SCAN": 0.57, "PBEsol": 0.72, "RPBE": 0.59, "spread": "0.15 eV, or 25% of their mean size"}, "activation energy, with its formation, eV": {"r²SCAN": 1.83, "PBEsol": 1.99, "RPBE": 1.76, "spread": "0.22 eV, or 12% of their mean size"}, "rates": {"r²SCAN unstable mode, i THz": 2.0, "r²SCAN Vineyard prefactor from form 1, in the fixed cell, THz": 5.7, "log10 of the passages over one such saddle each way, per second, over the number of defects in the lowest form": {"100 °C": {"r²SCAN": 5.1, "PBEsol": 3.0, "RPBE": 4.8, "spread": 2.1}, "300 °C": {"r²SCAN": 7.8, "PBEsol": 6.4, "RPBE": 7.6, "spread": 1.4}, "400 °C": {"r²SCAN": 8.5, "PBEsol": 7.4, "RPBE": 8.3, "spread": 1.1}}}, "log10 of the defect's own diffusion coefficient at 300 °C, in cm²/s": {"r²SCAN": -6.7, "PBEsol": -8.1, "RPBE": -6.9}, "log10 of δD, in cm³/s": {"100 °C": {"r²SCAN": -34.1, "PBEsol": -36.1, "RPBE": -33.1, "spread": 3.0}, "300 °C": {"r²SCAN": -25.4, "PBEsol": -26.8, "RPBE": -24.8, "spread": 2.0}, "400 °C": {"r²SCAN": -23.0, "PBEsol": -24.2, "RPBE": -22.5, "spread": 1.7}}, "limiting saddle, in r²SCAN": {"moving atoms": [{"element": "Al", "off the straight line": 0.19, "neighbours": {"Al": "1 at 2.56, 1 at 2.66, 1 at 2.69, 1 at 3.22", "Zr": "1 at 2.80, 1 at 3.13"}}, {"element": "Al", "off the straight line": 0.57, "neighbours": {"Al": "1 at 2.55, 1 at 2.61, 1 at 2.66, 1 at 2.92", "Zr": "1 at 2.88, 1 at 3.05"}}, {"element": "Al", "off the straight line": 0.15, "neighbours": {"Al": "1 at 2.51, 1 at 2.58, 1 at 2.65", "Zr": "1 at 2.98, 1 at 3.17"}}, {"element": "Al", "off the straight line": 0.02, "neighbours": {"Al": "1 at 2.51, 1 at 2.56, 1 at 2.59", "Zr": "1 at 2.95, 1 at 3.01"}}], "structure": {"elements, in order": "Al18Zr6Al27Zr8", "positions": [[4.2444, 3.0913, 6.5], [7.0739, -5.9738, 6.5], [5.6591, -8.4691, 7.1694], [9.9035, -1.8829, 7.8441], [7.0739, -1.8829, 7.8441], [5.6591, -4.3618, 8.5188], [1.4148, 2.208, 9.1882], [4.2444, 2.208, 9.1882], [8.4887, -0.2872, 9.8576], [4.2444, -5.9738, 6.5], [7.0739, 3.0913, 6.5], [5.6591, 0.596, 7.1694], [4.2444, -1.8829, 7.8441], [1.4148, -1.8829, 7.8441], [5.6591, 4.7033, 8.5188], [7.0739, 2.208, 9.1882], [9.9035, 2.208, 9.1882], [2.8296, -0.2872, 9.8576], [2.8296, 0.7068, 7.2058], [8.4887, -4.4726, 8.4824], [5.6591, -0.1764, 9.894], [8.4887, 0.7068, 7.2058], [2.8296, -4.4726, 8.4824], [5.6591, 8.8887, 9.894], [7.0815, -2.7407, 10.5209], [4.2242, 6.323, 10.5169], [2.8261, 3.8571, 11.1815], [4.2565, 1.2956, 11.9233], [1.4389, 1.2827, 11.8956], [5.6456, -1.0902, 12.5638], [4.2889, 5.4204, 13.1215], [6.9239, -3.6641, 13.1229], [5.727, -6.4095, 13.944], [1.4052, 0.5188, 14.7493], [4.3025, 0.6111, 14.7774], [8.5066, -1.1911, 15.916], [2.7159, 5.4587, 15.2528], [7.0803, 6.3219, 10.4934], [4.2348, -2.7416, 10.5121], [8.4879, 3.8425, 11.1913], [9.8998, 1.2711, 11.9177], [7.0963, 1.3013, 11.9409], [5.6538, 7.9536, 12.5631], [4.1908, -3.5625, 13.139], [6.9949, 5.4525, 13.0579], [5.7152, 2.9537, 14.0952], [7.0505, 0.6167, 14.7651], [10.0033, 0.489, 14.7002], [2.8605, -1.3697, 15.7372], [8.0592, 5.2105, 15.4319], [4.9707, -4.5389, 15.5226], [5.652, -5.39, 11.1729], [8.4658, -1.1064, 12.6853], [2.8701, 2.8732, 13.7745], [5.7249, -1.8611, 15.2145], [5.6547, 3.6755, 11.18], [2.8255, -1.0487, 12.6291], [8.5761, 2.88, 13.8203], [5.6557, 7.0763, 15.1824]]}}}, "across [-110]": {"the hops in one period of r²SCAN's route, each in some orientation and sense": [6, 5], "limiting hop": {"r²SCAN": 6, "PBEsol": 6, "RPBE": 6}, "migration barrier, eV": {"r²SCAN": 1.37, "PBEsol": 1.53, "RPBE": 1.34, "spread": "0.19 eV, or 14% of their mean size"}, "activation energy, with its formation, eV": {"r²SCAN": 2.64, "PBEsol": 2.79, "RPBE": 2.51, "spread": "0.29 eV, or 11% of their mean size"}, "rates": {"r²SCAN unstable mode, i THz": 2.0, "r²SCAN Vineyard prefactor from form 1, in the fixed cell, THz": 6.0, "log10 of the passages over one such saddle each way, per second, over the number of defects in the lowest form": {"100 °C": {"r²SCAN": -5.8, "PBEsol": -7.8, "RPBE": -5.3, "spread": 2.5}, "300 °C": {"r²SCAN": 0.7, "PBEsol": -0.6, "RPBE": 1.0, "spread": 1.6}, "400 °C": {"r²SCAN": 2.5, "PBEsol": 1.3, "RPBE": 2.8, "spread": 1.5}}}, "log10 of the defect's own diffusion coefficient at 300 °C, in cm²/s": {"r²SCAN": -13.4, "PBEsol": -14.8, "RPBE": -13.2}, "log10 of δD, in cm³/s": {"100 °C": {"r²SCAN": -44.5, "PBEsol": -46.7, "RPBE": -42.8, "spread": 3.9}, "300 °C": {"r²SCAN": -32.1, "PBEsol": -33.5, "RPBE": -31.0, "spread": 2.5}, "400 °C": {"r²SCAN": -28.7, "PBEsol": -29.9, "RPBE": -27.8, "spread": 2.1}}, "limiting saddle, in r²SCAN": {"moving atoms": [{"element": "Al", "off the straight line": 0.85, "neighbours": {"Al": "1 at 2.53, 1 at 2.56", "Zr": "1 at 2.86, 1 at 3.03, 1 at 3.10"}}, {"element": "Al", "off the straight line": 0.39, "neighbours": {"Al": "1 at 2.50, 1 at 2.56, 1 at 2.60, 1 at 2.89", "Zr": "1 at 2.85"}}], "structure": {"elements, in order": "Al18Zr6Al27Zr8", "positions": [[4.2444, 3.0913, 6.5], [7.0739, -5.9738, 6.5], [5.6591, -8.4691, 7.1694], [9.9035, -1.8829, 7.8441], [7.0739, -1.8829, 7.8441], [5.6591, -4.3618, 8.5188], [1.4148, 2.208, 9.1882], [4.2444, 2.208, 9.1882], [8.4887, -0.2872, 9.8576], [4.2444, -5.9738, 6.5], [7.0739, 3.0913, 6.5], [5.6591, 0.596, 7.1694], [4.2444, -1.8829, 7.8441], [1.4148, -1.8829, 7.8441], [5.6591, 4.7033, 8.5188], [7.0739, 2.208, 9.1882], [9.9035, 2.208, 9.1882], [2.8296, -0.2872, 9.8576], [2.8296, 0.7068, 7.2058], [8.4887, -4.4726, 8.4824], [5.6591, -0.1764, 9.894], [8.4887, 0.7068, 7.2058], [2.8296, -4.4726, 8.4824], [5.6591, 8.8887, 9.894], [7.0794, -2.7599, 10.5011], [4.222, 6.3131, 10.5215], [2.8307, 3.8271, 11.2009], [4.2628, 1.3004, 11.9426], [1.4258, 1.3068, 11.9232], [5.6416, -1.1237, 12.5413], [4.265, 5.4162, 13.1522], [6.9575, -3.6723, 13.0752], [5.6903, -6.1285, 14.0956], [1.4259, 0.4734, 14.7563], [4.1833, 0.4337, 14.7723], [8.1108, -3.4517, 15.3957], [4.6056, 4.3834, 15.7069], [7.0744, 6.3147, 10.5054], [4.2313, -2.755, 10.5025], [8.4895, 3.8361, 11.2147], [9.923, 1.2826, 11.9685], [7.1124, 1.2945, 11.9118], [5.651, 7.9206, 12.5504], [4.195, -3.5819, 13.1227], [7.0478, 5.461, 13.1402], [5.7, 2.8291, 13.9734], [6.8206, 0.5337, 14.6367], [8.5653, -0.9503, 15.7173], [2.795, -1.9824, 15.3596], [7.1788, 4.6623, 15.6627], [4.223, -4.3942, 15.675], [5.6524, -5.3994, 11.1677], [8.4834, -1.0772, 12.6893], [2.8607, 2.8482, 13.8468], [5.6862, -1.9675, 15.1763], [5.6627, 3.6767, 11.1573], [2.8144, -1.0392, 12.5514], [8.5043, 2.827, 13.8659], [5.5334, 7.1091, 15.2183]]}}}}, "for reference, copper's vacancy on (111), calculated alike": {"migration barrier, eV": {"r²SCAN": 0.74, "PBEsol": 0.75, "RPBE": 0.63}, "activation energy, with its formation, eV": {"r²SCAN": 1.61, "PBEsol": 1.68, "RPBE": 1.35}}, "doubts": ["Some of these results are doubtful; see the notes after them."], "notes_on_the_results": {"doubts": ["Some of its structures, but not all, have moments on the slab's held underside, and their magnetism lowers them by up to 0.01 eV in r²SCAN. So that much of its energies' differences may not be the defect's own."]}, "run_times": ["r²SCAN relaxation of the crystal, and its stresses in each functional, in the DFT code (8 atoms): 140 s on 16 vCPUs (AMD EPYC).", "r²SCAN relaxation of the clean face in the DFT code (30 atoms): 17 s on 16 vCPUs (AMD EPYC).", "r²SCAN relaxation (60 atoms): 24 s on 16 vCPUs (AMD EPYC).", "r²SCAN single point, with a search for lower electronic states, in the DFT code (60 atoms): 228 s on 16 vCPUs (AMD EPYC).", "PBEsol single point, with a search for lower electronic states, in the DFT code (60 atoms): 97 s on 16 vCPUs (AMD EPYC).", "RPBE single point, with a search for lower electronic states, in the DFT code (60 atoms): 96 s on 16 vCPUs (AMD EPYC).", "r²SCAN vibrations in the DFT code, 4 runs (59 to 60 atoms): 53 to 140 s each on one H200.", "search for forms and paths on a learned potential, 2 runs (59 atoms): 327 to 560 s each on 16 vCPUs (AMD EPYC, Intel Xeon).", "r²SCAN single points on proposed structures in the DFT code, 4 runs (59 atoms): 19 to 79 s each on 16 vCPUs (AMD EPYC).", "r²SCAN relaxation, 4 runs (59 atoms): 7 to 12 s each on one H200.", "r²SCAN relaxation, 2 runs (59 atoms): 10 to 12 s each on one H100.", "r²SCAN climbing-image elastic band in the DFT code, 6 runs (59 atoms): 17 to 33 s each on one H200.", "r²SCAN single point, with a search for lower electronic states, in the DFT code, 10 runs (59 atoms): 14 to 26 s each on one H200.", "PBEsol single point, with a search for lower electronic states, in the DFT code, 9 runs (59 atoms): 11 to 20 s each on one H200.", "RPBE single point, with a search for lower electronic states, in the DFT code, 9 runs (59 atoms): 11 to 20 s each on one H200.", "PBEsol single point, with a search for lower electronic states, in the DFT code, 2 runs (59 atoms): 12 to 14 s each on one H100.", "RPBE single point, with a search for lower electronic states, in the DFT code, 2 runs (59 atoms): 15 to 16 s each on one H100.", "r²SCAN single points on proposed structures in the DFT code (59 atoms): 10 s on one H100.", "r²SCAN climbing-image elastic band in the DFT code (59 atoms): 26 s on one H100.", "r²SCAN single point, with a search for lower electronic states, in the DFT code (59 atoms): 32 s on one H100.", "r²SCAN vibrations, for some of the atoms, in the DFT code, 3 runs (59 atoms): 49 to 53 s each on one H100."]}